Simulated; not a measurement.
{"formula": "CuSb6O8(SO4)2", "space_group": "P-1", "property": "magnetic ground state among collinear orders", "method": {"name": "r²SCAN+rVV10", "program": "dft", "known_error": "On insulators without a U in our tests, it told rightly whether a magnet has a net moment or is an antiferromagnet in 124 of 135, missed measured ordered moments by 0.4 μB on average, and gave an order to 9 of 22 that really have none."}, "notes": ["The moments are spins alone, and a site's is that within a sphere whose radius is about 0.4 of its atom's shortest bond.", "A label such as O1 counts that element's sites, in the structure's order.", "The values with spin–orbit coupling rest on a further run, with no atom moved and the spins started along c. All the others leave it out.", "r²SCAN binds monovalent Cu in oxides too weakly against divalent Cu and the metal, by about 0.1 eV for each Cu atom in our test against measurement. So it makes Cu₂O unstable against CuO and Cu, though the real one is stable.", "Without a U, the gap in r²SCAN+rVV10 of a compound with moments on an open d shell can be several times too narrow."], "caution": "Some of these results are doubtful; see the notes after them.", "structure": {"cell": {"a": 5.514, "b": 7.654, "c": 9.263, "alpha": 96.38, "beta": 93.7, "gamma": 109.89}, "sites": [["Cu", "1a", 0, 0, 0], ["Sb", "2i", 0.2963, 0.9822, 0.7195], ["Sb", "2i", 0.3423, 0.3561, 0.303], ["Sb", "2i", 0.3432, 0.6635, 0.9829], ["O", "2i", 0.0361, 0.1601, 0.1835], ["O", "2i", 0.058, 0.5187, 0.2715], ["O", "2i", 0.1056, 0.2602, 0.5981], ["O", "2i", 0.2482, 0.85, 0.2533], ["O", "2i", 0.3232, 0.7343, 0.4791], ["O", "2i", 0.3313, 0.129, 0.9227], ["O", "2i", 0.4422, 0.7985, 0.7961], ["O", "2i", 0.4639, 0.48, 0.1278], ["S", "2i", 0.1284, 0.7121, 0.3559]], "relaxed_in": "r²SCAN+rVV10", "starting_structure": "a measured one from the Crystallography Open Database"}, "values": {"magnetic_order": "antiferromagnetic", "kind_of_order_is_decided_in_this_method": true, "net_moment_μB_per_formula_unit": 0.0, "site_moments_μB": {"Cu": [0.66, -0.66], "O1": [0.06, -0.06], "O6": [0.06, -0.06]}, "with_spin_orbit": {"sizes_of_spin_moments_μB": {"Cu": 0.66}}, "without_it_on_the_same_k_points": {"sizes_of_spin_moments_μB": {"Cu": 0.66}}, "list_of_orders": [{"order": "the ground state's order (spins opposed in none of the Cu–Cu pairs at 5.51 Å, all at 7.65 Å and none at 9.26 Å)", "energy_meV_per_magnetic_atom": -1.2}, {"order": "spins opposed in all of the Cu–Cu pairs at 5.51 Å, all at 7.65 Å and all at 9.26 Å", "energy_meV_per_magnetic_atom": -1.0}, {"order": "spins opposed in all of the Cu–Cu pairs at 5.51 Å, all at 7.65 Å and none at 9.26 Å", "energy_meV_per_magnetic_atom": -0.9}, {"order": "spins opposed in none of the Cu–Cu pairs at 5.51 Å, all at 7.65 Å and all at 9.26 Å", "energy_meV_per_magnetic_atom": -0.8}, {"order": "parallel spins", "energy_meV_per_magnetic_atom": 0}]}, "ground_state": {"method": "r²SCAN+rVV10", "program": "dft", "energy_above_hull_meV_per_atom": 9}, "notes_on_the_results": {"notes": ["By their coarse meshes of k-points, the list's energies can be several meV off.", "Spins are parallel out to 5.51 Å, and opposed in all of the Cu–Cu pairs at 7.65 Å and in all at 7.76 Å. The spins form alternating (010) layers, 7.1 Å apart.", "This is the lowest state found from nine collinear starts. The list's distances and energies, per Cu, are from rougher runs with fewer k-points, on the structure relaxed from parallel spins. With the full k-points, and relaxed only where that promised a gain, this state lies 1.1 meV per Cu below parallel spins. Relaxing this order promised next to no gain, so its structure is the one to which the parallel start relaxed. The list leaves out further states, from −0.4 up."]}}